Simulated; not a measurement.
{"formula": "LaSc2Ag2Sn2", "space_group": "R-3m", "property": "plasma frequency and Fermi velocity", "method": {"name": "r²SCAN", "program": "The DFT code and BoltzTraP2 26.3.1", "known_error": "In our tests on 28 metals, its plasma frequencies missed the measured ones by 13% in the median and were mostly too high, most of all in the magnets Fe and FeSn, at 1.7 and 2.6 times the measured."}, "notes": ["BoltzTraP2 interpolated the bands from 144 irreducible k-points. The sums over the Fermi surface are at 300 K, without spin–orbit coupling. The plasma frequency is Drude's, unscreened. All electrons are taken to have one mean free path λ, which isn't calculated. Correlations that make electrons heavier are left out."], "structure": {"cell": {"a": 4.732, "c": 25.979}, "sites": [["La", "3a", 0, 0, 0], ["Sc", "6c", 0, 0, 0.1369], ["Ag", "6c", 0, 0, 0.4444], ["Sn", "6c", 0, 0, 0.2574]], "relaxed_in": "r²SCAN", "starting_structure": "a calculated one from the Alexandria database"}, "values": {"plasma_frequency_eV": 2.52, "rms_fermi_velocity_1e5_m_per_s": 3.22, "resistivity_times_mean_free_path_1e-16_ohm_m2": 26.5, "lowest_plasma_frequency_eV": 2.4, "highest_plasma_frequency_eV": 2.74, "resistivity_times_mean_free_path_along_best_axis_1e-16_ohm_m2": 22.4, "resistivity_times_mean_free_path_along_worst_axis_1e-16_ohm_m2": 29.2}, "ground_state": {"method": "r²SCAN", "program": "dft", "energy_above_hull_meV_per_atom": 87, "magnetic_order": "none"}, "notes_on_the_results": {"notes": ["The plasma frequency is 2.40 eV in the ab plane and 2.74 along c, with a root mean square of 2.52. On their own k-mesh, these sums have 0.56 states per eV and atom at the Fermi level.", "The resistivity times λ is 29.2 × 10⁻¹⁶ Ω m² in the ab plane and 22.4 along c, with a harmonic mean of 26.5."]}, "run_times": {"this_property": ["r²SCAN single point with band energies, 2 runs (7 atoms, 338 k-points): 13 s (bands at 58 k-points) and 22 s (bands at 144 k-points) on 4 vCPUs.", "r²SCAN single point with band energies (7 atoms, 338 k-points, bands at 320 k-points): 14 s on 16 vCPUs (AMD EPYC).", "BoltzTraP2, band interpolation and Boltzmann transport, 2 runs (7 atoms): 3 s (3 bands, 58 irreducible k-points) and 3 s (4 bands, 144 irreducible k-points) on 4 vCPUs (AMD EPYC).", "Together these used 6.5 vCPU-minutes."]}}